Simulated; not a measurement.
{"formula": "HfTaN", "space_group": "C2/m", "property": "electric field gradients and quadrupole couplings", "method": {"name": "r²SCAN", "program": "dft", "known_error": "In our tests on 74 crystals, 83 quadrupole couplings of various elements lay typically 10% from the measured ones, and within 25% four times in five, though small ones can be far off."}, "notes": ["The gradients are for atoms at rest. Vzz is the tensor's principal value of largest size. A coupling is the size of eQVzz/h, for the isotope's tabulated quadrupole moment Q (Stone, IAEA, INDC(NDS)-0833, 2021).", "Spin–orbit coupling is left out, which can move the gradients at and beside Hf and Ta. In our tests it moved some heavy elements' by next to nothing, and Bi's in Bi₂Se₃ by over half."], "caution": "Some of these results are doubtful; see the notes after them.", "structure": {"cell": {"a": 11.385, "b": 3.132, "c": 5.452, "beta": 118.33}, "sites": [["Hf", "4i", 0.1214, 0, 0.4534], ["Ta", "4i", 0.3763, 0, 0.0412], ["N", "4i", 0.2496, 0, 0.2441]], "relaxed_in": "r²SCAN", "starting_structure": "a calculated one from the Alexandria database"}, "values": {"sites": {"Hf": {"Vzz_1e21_V_per_m2": -4.64, "asymmetry": 0.27, "isotope": "177Hf", "quadrupole_coupling_size_MHz": 378, "highest_NQR_line_MHz": 80.5}, "Ta": {"Vzz_1e21_V_per_m2": -6.48, "asymmetry": 0.18, "isotope": "181Ta", "quadrupole_coupling_size_MHz": 497, "highest_NQR_line_MHz": 106}, "N": {"Vzz_1e21_V_per_m2": -0.39, "asymmetry": 0.5, "Vzz_axis": "at 51° to its shortest bond (to Ta)", "isotope": "14N", "quadrupole_coupling_size_MHz": 0.194, "highest_NQR_line_MHz": 0.17}}}, "ground_state": {"method": "r²SCAN", "program": "dft", "energy_above_hull_meV_per_atom": 76, "magnetic_order": "none"}, "notes_on_the_results": {"notes": ["By Löwdin's projections, N's p orbital along the axis of Vzz holds 1.40 electrons, and the two across it 1.40 each on average. These counts move charge from anions to cations, so they compare only between sites with like neighbours, and to about 0.03 electron. In our tests an imbalance of under 0.2 electron followed the gradient poorly.", "At Hf and Ta, a coarser mesh of k-points may change the gradient by up to a quarter, or by 0.04 × 10²¹ V/m² where it is small.", "The remaining notes are on the crystal's structure and ground state.", "Another structure of this formula, one from Alexandria in space group P4/nmm, lies 28 meV per atom below the crystal."]}, "run_times": {"this_property": ["r²SCAN single point with electric field gradients, 2 runs (6 atoms): 13 s (2,304 k-points) and 29 s (5,120 k-points) on 16 vCPUs (AMD EPYC).", "r²SCAN single point (6 atoms, 1,125 k-points): 30 s on 4 vCPUs (AMD EPYC).", "Together these used 13 vCPU-minutes."]}}